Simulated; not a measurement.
{"formula": "C30H26Cu3N4O10", "space_group": "P-1", "property": "band gap", "method": {"name": "HSE06, without phonons or spin–orbit coupling", "program": "dft", "known_error": "In our tests on nine magnetic oxides of copper, HSE06's gap was always wider than the measured one, by 1.4 eV on average."}, "notes": ["The least direct gap is taken within one spin.", "Coordinates of k are in the reciprocal axes of the conventional cell.", "The remaining notes are on the crystal's structure and ground state.", "r²SCAN binds monovalent Cu in oxides too weakly against divalent Cu and the metal, by about 0.1 eV for each Cu atom in our test against measurement. So it makes Cu₂O unstable against CuO and Cu, though the real one is stable.", "r²SCAN+rVV10 can choose the wrong magnetic order, or give one to a crystal that really has none."], "caution": "The crystal's structure or ground state is in some doubt; see the notes after the results.", "structure": {"cell": {"a": 7.756, "b": 10.124, "c": 10.158, "alpha": 112.21, "beta": 94.37, "gamma": 106.36}, "sites": [["N", "2i", 0.155, 0.1543, 0.1969], ["N", "2i", 0.3031, 0.1283, 0.2542], ["H", "2i", 0.1066, 0.5517, 0.4133], ["H", "2i", 0.0596, 0.8355, 0.3142], ["H", "2i", 0.0715, 0.3195, 0.9176], ["H", "2i", 0.1425, 0.9982, 0.698], ["H", "2i", 0.1658, 0.3739, 0.6088], ["H", "2i", 0.2494, 0.3725, 0.3553], ["H", "2i", 0.2971, 0.3673, 0.8845], ["H", "2i", 0.2646, 0.2298, 0.4613], ["H", "2i", 0.3157, 0.1593, 0.9313], ["H", "2i", 0.2619, 0.3793, 0.0591], ["H", "2i", 0.2797, 0.7235, 0.1817], ["H", "2i", 0.4504, 0.5568, 0.7937], ["H", "2i", 0.4451, 0.2771, 0.6791], ["Cu", "1a", 0, 0, 0], ["Cu", "2i", 0.4024, 0.9902, 0.1224], ["C", "2i", 0.0127, 0.6688, 0.7658], ["C", "2i", 0.0142, 0.5251, 0.6703], ["C", "2i", 0.1394, 0.2872, 0.2641], ["C", "2i", 0.1667, 0.7648, 0.8781], ["C", "2i", 0.1683, 0.4853, 0.6817], ["C", "2i", 0.1777, 0.8293, 0.3727], ["C", "2i", 0.2081, 0.3142, 0.942], ["C", "2i", 0.2047, 0.8855, 0.5218], ["C", "2i", 0.3031, 0.7683, 0.2993], ["C", "2i", 0.3272, 0.7255, 0.8865], ["C", "2i", 0.3267, 0.5862, 0.7871], ["C", "2i", 0.3538, 0.181, 0.3954], ["C", "2i", 0.3611, 0.8857, 0.605], ["C", "2i", 0.455, 0.7662, 0.3762], ["C", "2i", 0.4874, 0.824, 0.5302], ["O", "2i", 0.0861, 0.9446, 0.5942], ["O", "2i", 0.1742, 0.8962, 0.9812], ["O", "2i", 0.1935, 0.1596, 0.8974], ["O", "2i", 0.3774, 0.9461, 0.7447], ["O", "2i", 0.4723, 0.8293, 0.989]], "relaxed_in": "r²SCAN+rVV10", "starting_structure": "a measured one from the Crystallography Open Database"}, "values": {"band_gap_eV": 2.07, "gap_type": "between opposite spins", "valence_top_at": "zone-boundary point k = (0.5, −0.5, 0)", "conduction_bottom_at": "zone-boundary point k = (0, 0.5, 0)", "least_direct_gap_eV": 2.14, "least_direct_gap_at": "zone-boundary point k = (0, 0.5, 0)", "sizes_of_the_largest_moments_within_atomic_spheres_μB": {"Cu": 0.74}}, "ground_state": {"method": "r²SCAN+rVV10", "program": "dft", "energy_above_hull_meV_per_atom": 274, "band_gap_eV": 0.79, "magnetic_order": "ferrimagnetic", "kind_of_order_is_decided_in_this_method": false}, "notes_on_the_results": {"notes": ["The valence top is in the minority spin, and the conduction bottom in the other.", "The remaining notes are on the crystal's structure and ground state.", "Its volume ends 6% smaller than in the measured structure from which it began. The calculation leaves out thermal and zero-point expansion.", "The magnetic order is undecided, since the lowest states are too close to rank with confidence."]}, "run_times": {"this_property": ["HSE06 single point with band energies (73 atoms, 12 k-points, bands at 7 k-points, spin-polarised): 86 s on 32 vCPUs (AMD EPYC)."]}}